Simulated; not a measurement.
{"formula": "C4H6Cl2CuN2O2", "space_group": "Pc", "property": "refractive index and optical absorption", "method": {"name": "r²SCAN+rVV10 by independent particles, moved to HSE06's gap, without excitons, local fields, phonons or spin–orbit coupling", "program": "dft", "known_error": "We have no test on magnets, and in our tests on 54 other crystals with direct gaps over 1.2 eV, it missed the refractive index measured below the gap by 3% on average."}, "notes": ["In a magnet one shift for all transitions is crude, and those within an ion's own shell, which colour many such crystals, are missing. Local fields, which are strong in a molecule or a molecular ion, would lower the index most along its bonds, and can halve the birefringence, though they hardly changed a carbonate's.", "The onsets share the error of HSE06's gap. In our tests on nine magnetic oxides of copper, HSE06's gap was always wider than the measured one, by 1.4 eV on average.", "The remaining notes are on the crystal's structure and ground state.", "r²SCAN binds monovalent Cu in oxides too weakly against divalent Cu and the metal, by about 0.1 eV for each Cu atom in our test against measurement. So it makes Cu₂O unstable against CuO and Cu, though the real one is stable. r²SCAN binds monovalent Cu in halides too weakly against divalent Cu and the metal, by 0.3 to 0.5 eV for each Cu atom in our tests against measurement. So it makes the real CuCl, CuBr and CuI unstable, and halides with less Cu too stable.", "Without a U, the gap in r²SCAN+rVV10 of a compound with moments on an open d shell can be several times too narrow.", "r²SCAN+rVV10 can choose the wrong magnetic order, or give one to a crystal that really has none."], "caution": "The crystal's structure or ground state is in some doubt; see the notes after the results.", "structure": {"cell": {"a": 9.477, "b": 3.724, "c": 11.87, "beta": 121.13}, "sites": [["Cu", "2a", -0.0005, 0.1833, 0.0009], ["C", "2a", 0.2884, -0.0047, 0.9818], ["C", "2a", 0.3541, 0.291, 0.177], ["C", "2a", 0.4528, 0.0748, 0.5255], ["C", "2a", 0.5674, 0.0373, 0.1502], ["O", "2a", 0.0579, 0.1205, 0.656], ["O", "2a", 0.3185, 0.4707, 0.2466], ["N", "2a", 0.2394, 0.1606, 0.0554], ["N", "2a", 0.5173, 0.2159, 0.2211], ["H", "2a", 0.1504, 0.2957, 0.6888], ["H", "2a", 0.1914, 0.0892, 0.3848], ["H", "2a", 0.4884, 0.2157, 0.4646], ["H", "2a", 0.6031, 0.3137, 0.3126], ["H", "2a", 0.6988, -0.0064, 0.1965], ["H", "2a", 0.9662, 0.2364, 0.6563], ["Cl", "2a", 0.7527, 0.2724, 0.9811], ["Cl", "2a", 0.9365, 0.4481, 0.3325]], "relaxed_in": "r²SCAN+rVV10", "starting_structure": "a measured one from the Crystallography Open Database"}, "values": {"refractive_index_at_long_wavelengths": 1.79, "electronic_permittivity": 3.2, "refractive_index_at_589_nm": 1.83, "refractive_index_at_589_nm_by_polarisation": {"along b": 1.71, "nearly perpendicular to the ab plane": 1.84, "at 7° from a": 1.93}, "birefringence_at_long_wavelengths": 0.194, "birefringence_at_589_nm": 0.222, "abbe_number": 25, "onset_of_direct_absorption_at_1_per_μm_eV": 3.62, "onset_above_band_gap_eV": 0.24, "onset_of_direct_absorption_at_10_per_μm_eV": 3.93, "direct_absorption_at_589_nm_per_μm": 0, "efficiency_of_an_ideal_solar_cell_0.5_μm_thick_by_direct_absorption_percent": 0.8}, "ground_state": {"method": "r²SCAN+rVV10", "program": "dft", "energy_above_hull_meV_per_atom": 159, "magnetic_order": "ferromagnetic", "kind_of_order_is_decided_in_this_method": false}, "notes_on_the_results": {"notes": ["Every transition is moved up by 1.69 eV, which makes the least direct gap 3.54 eV, as in HSE06. The band gap in HSE06 is 3.38 eV, and without a phonon or the flip of a spin nothing is absorbed between the two.", "The transition across r²SCAN+rVV10's least direct gap, at Γ, is forbidden or nearly so: its Kane energy 2|p|²/m is under 0.01 eV. The first transition at that point whose mean Kane energy is 1 eV or more lies 2.06 eV higher.", "Some polarisation reaches 1 per μm at 3.59 eV, and at 3.68 eV all of them do, a spread of 0.09 eV. The first polarisation lies along b and the last nearly perpendicular to the bc plane, 90° apart.", "Up to 11 eV, the mean ε₂, smoothed by 0.1 eV, has 5 peaks, of which the lowest in energy and the most prominent are 0.73 at 4.1 eV, 2.8 at 5.6 eV, 3.2 at 7.2 eV and 2.7 at 10.2 eV.", "The remaining notes are on the crystal's structure and ground state.", "The magnetic order is undecided, since the lowest states are too close to rank with confidence.", "The gap depends on the order: in r²SCAN+rVV10 and on the same k-points, another state, with opposed spins and no net moment, has a gap that is 0.05 eV wider."]}, "run_times": {"this_property": ["HSE06 single point with band energies (34 atoms, 30 k-points, bands at 7 k-points, spin-polarised): 1.8 min on 16 vCPUs (Intel Xeon).", "r²SCAN+rVV10 single point with independent-particle optics (34 atoms, 128 k-points, 64-point k-mesh for the optics, 164 bands, k·p interpolation between the k-points, spin-polarised): 93 s on 16 vCPUs (AMD EPYC).", "r²SCAN+rVV10 single point with independent-particle optics (34 atoms, 128 k-points, 1 k-point for the optics, 45 empty bands, spin-polarised): 53 s on 16 vCPUs (AMD EPYC).", "Together these used 67 vCPU-minutes."]}}